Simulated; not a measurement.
{"formula": "Ho2Au", "space_group": "Pnma", "property": "orbital make-up of the electronic states", "method": {"name": "r²SCAN, with Löwdin's projections of the states", "program": "our DFT code", "known_error": "In our tests on 61 crystals, our DFT code and VASP agreed within 0.05 eV on a centre and 1 point on a share nine times in ten, but another choice of orbitals often changes a share by 10 to 60% of itself, and typically moves a centre by 0.1 eV, or by 0.3 for an early metal's d and 0.7 for a metal's p."}, "notes": ["Our DFT code projects the states on free atoms' orbitals, made orthogonal by Löwdin's method, and our own script averages over energy, so counts and shares are approximate.", "A shell's centre is the mean energy of the middle 80% of its filled states, over all its element's atoms, and its marks are the means around their 10% and 90% points. Its count includes its share of the bonds, so a formally empty shell has one too.", "Energies are from the Fermi level, and states are counted down to −12 eV, or −17 for Ho 5d. A shell may have gaps between its marks, so its centre is a mean and needn't be a level. Weight in a distant band can pull a mark far out, and the centre too.", "Densities of states are of both spins, and are converged to about 5%, except beside narrow peaks and in dips. Those at the Fermi level are averaged over about 0.1 eV, so beside a steep edge they take in its tail.", "The rest of the states lies in shells that aren't named, such as most elements' outer s, or in no orbital, as between the atoms. Most metals' empty p shells aren't projected on, so their neighbours' counts and shares take in part of that weight.", "The d shell of Ho is wide enough to take in part of the neighbours' states, so its weight in the filled states and at the Fermi level can be too high.", "These states are calculated without spin–orbit coupling, which would split Au 5d.", "The remaining notes are on the crystal's structure and ground state.", "Ho is calculated as trivalent, with its 4f electrons held in the core, so their moment and levels are left out. Its PAW file is pslibrary's, regenerated with an added f projector that was set by agreement with VASP.", "The ground state's values with spin–orbit coupling are our DFT code's without it, plus the changes that VASP finds in r²SCAN, since our DFT code can't add it with our PAW files that hold 4f electrons in the core."], "values": {"filled_shells": {"Ho 5d": {"electrons_per_atom": 2.2, "centre_eV": -1.8, "lower_mark_eV": -5.2, "upper_mark_eV": -0.2}, "Au 5d": {"electrons_per_atom": 9.4, "centre_eV": -5.21, "lower_mark_eV": -5.5, "upper_mark_eV": -5.0}}, "states_at_the_fermi_level_per_eV_per_atom": 0.83, "mean_states_per_eV_per_atom_in_ranges_from_the_fermi_level": {"−1.5 to 0 eV": 0.73, "−0.3 to 0 eV": 0.91, "0 to 0.3 eV": 0.71, "0 to 1.5 eV": 0.88}, "shares_at_the_fermi_level_percent": {"Ho 5d": 76, "Au 5d": 3, "the rest": 21}, "states_at_the_fermi_level_per_eV_per_atom_of_its_element": {"Ho 5d": 0.95, "Au 5d": 0.08}}, "structure": {"cell": {"a": 7.036, "b": 4.922, "c": 8.818}, "sites": [["Ho", "4c", 0.0114, 0.25, 0.175], ["Ho", "4c", 0.1482, 0.25, 0.583], ["Au", "4c", 0.2428, 0.25, 0.9037]], "relaxed_in": "r²SCAN", "starting_structure": "a measured one from the Crystallography Open Database"}, "ground_state": {"method": "r²SCAN", "program": "our DFT code", "energy_above_hull_meV_per_atom": 0, "magnetic_order_without_4f_moments": "none"}, "notes_on_the_results": {"notes": ["Within 1.5 eV of the Fermi level the density of states, per eV and atom and averaged over about 0.1 eV, is highest (1.90) at +1.20 eV. Within 1.5 eV of the Fermi level it is lowest (0.20) at +0.60 eV."]}, "run_times": {"this_property": ["Our DFT code, r²SCAN single point with density of states (12 atoms, 140 k-points, 1,120-point k-mesh for the density of states): 45 s on 16 vCPUs (AMD EPYC)."]}}